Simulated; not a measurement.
{"formula": "Ba2Au7As", "space_group": "P-4m2", "property": "electric field gradients and quadrupole couplings", "method": {"name": "r²SCAN", "program": "dft", "known_error": "These runs use's own PAW data, which differ from the ground state's."}, "notes": ["The gradients are for atoms at rest. Vzz is the tensor's principal value of largest size. A coupling is the size of eQVzz/h, for the isotope's tabulated quadrupole moment Q (Stone, IAEA, INDC(NDS)-0833, 2021). A site's number counts its element's sites in the structure's order.", "Spin–orbit coupling is left out, which can move the gradients at and beside Au. In our tests it moved some heavy elements' by next to nothing, and Bi's in Bi₂Se₃ by over half."], "caution": "Some of these results are doubtful; see the notes after them.", "structure": {"cell": {"a": 4.851, "c": 10.429}, "sites": [["Ba", "2g", 0, 0.5, 0.2457], ["Au", "1a", 0, 0, 0], ["Au", "1b", 0.5, 0.5, 0], ["Au", "1c", 0.5, 0.5, 0.5], ["Au", "2g", 0, 0.5, 0.6074], ["Au", "2g", 0, 0.5, 0.8674], ["As", "1d", 0, 0, 0.5]], "relaxed_in": "r²SCAN", "starting_structure": "a calculated one from the Alexandria database"}, "values": {"sites": {"Ba": {"Vzz_1e21_V_per_m2": -1.23, "asymmetry": 0.79, "isotope": "137Ba", "quadrupole_coupling_size_MHz": 7.04, "highest_NQR_line_MHz": 3.87}, "Au1": {"Vzz_1e21_V_per_m2": 8.07, "asymmetry": 0.0, "Vzz_axis": "along c", "isotope": "197Au", "quadrupole_coupling_size_MHz": 107, "highest_NQR_line_MHz": 53.4}, "Au2": {"Vzz_1e21_V_per_m2": 9.86, "asymmetry": 0.0, "Vzz_axis": "along c", "isotope": "197Au", "quadrupole_coupling_size_MHz": 130, "highest_NQR_line_MHz": 65.2}, "Au3": {"Vzz_1e21_V_per_m2": 16.0, "asymmetry": 0.0, "Vzz_axis": "along c", "isotope": "197Au", "quadrupole_coupling_size_MHz": 212, "highest_NQR_line_MHz": 106}, "Au4": {"Vzz_1e21_V_per_m2": 8.4, "asymmetry": 0.94, "Vzz_axis": "at right angles to c", "isotope": "197Au", "quadrupole_coupling_size_MHz": 111, "highest_NQR_line_MHz": 63.2}, "Au5": {"Vzz_1e21_V_per_m2": -10.7, "asymmetry": 0.34, "Vzz_axis": "along c (towards a neighbouring Au)", "isotope": "197Au", "quadrupole_coupling_size_MHz": 142, "highest_NQR_line_MHz": 72.4}, "As": {"Vzz_1e21_V_per_m2": -11.0, "asymmetry": 0.0, "isotope": "75As", "quadrupole_coupling_size_MHz": 82.8, "highest_NQR_line_MHz": 41.4}}}, "ground_state": {"method": "r²SCAN", "program": "dft", "energy_above_hull_meV_per_atom": 107, "magnetic_order": "none"}, "notes_on_the_results": {"notes": ["By Löwdin's projections in the DFT code, Au2's d orbitals hold 9.79 electrons, and dxy + dx²−y² − (dxz + dyz)/2 − dz² is +0.01, with z along the axis of Vzz; Au3's d orbitals hold 9.77 electrons, and dxy + dx²−y² − (dxz + dyz)/2 − dz² is −0.01, with z along the axis of Vzz; Au5's d orbitals hold 9.76 electrons, and dxy + dx²−y² − (dxz + dyz)/2 − dz² is −0.01, with z along the axis of Vzz. These counts move charge from anions to cations, so they compare only between sites with like neighbours, and to about 0.03 electron. A positive imbalance makes Vzz more positive, but uneven p orbitals, which aren't counted, often outweigh it.", "The gradient at Au1, Au2, Au3, Au4 and Au5 is less sure than the known error says. Those of linear gold(I) were 11 to 38% too small, and those of square-planar gold(III) up to 1.9 mm/s off, most of all where the measured one is near zero.", "At Ba and As, a coarser mesh of k-points may change the gradient by up to a quarter, or by 0.04 × 10²¹ V/m² where it is small.", "Where the asymmetry is near 1, Vzz's sign and axis say little."]}, "run_times": {"this_property": ["r²SCAN single point with electric field gradients (10 atoms, 1,620 k-points): 1.7 min on 4 vCPUs (Intel Xeon).", "r²SCAN single point with electric field gradients on a coarser k-mesh as a check (10 atoms, 768 k-points): 43 s on 4 vCPUs (Intel Xeon).", "r²SCAN single point (10 atoms, 384 k-points): 34 s on 4 vCPUs (AMD EPYC).", "Together these used 12 vCPU-minutes."]}}